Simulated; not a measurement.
{"material": "amorphous La₂O₃", "defect": "V in place of La", "method": "These results are calculated by density functional theory, in the hybrid HSE06 unless a key names another functional. The film is modelled by 6 periodic cells, with no surface, which were chosen from 9 for a low energy and a wide gap. First the learned potential PET-MAD-S 1.6 quenched them from the melt at about 400 K/ps, with springs to keep hot anions from pairing. r²SCAN then aged each by keeping whichever of over 100 local disturbances lowered it, and r²SCAN+rVV10 relaxed it to zero stress. Plain r²SCAN then relaxed its atoms once more. Each site is a random La atom of a cell. The film only relaxes about the defect, and isn't melted or annealed with it, so an impurity that was there during growth may be bonded otherwise. Our plane-wave PAW DFT code relaxed each charge at fixed volume and spin, first in r²SCAN (500 eV) from distorted starts and from the neighbouring charges' structures, and then in HSE06 (450 eV) from the best of those, at Γ. Spin–orbit coupling and zero-point motion are left out. Charged cells have Kumagai and Oba's correction, and vertical levels that of Gake et al., both in our own code, with the film's dielectric constants from perturbation theory in r²SCAN, at Γ in one to three of its cells.", "known_error": "In our tests, mostly on vacancies, H and main-group guests in oxides and nitrides, a site's thermodynamic level in HSE06 moved by 0.05 eV in VASP at the same structures (root mean square), by 0.2 in a cell four times as large, and by 0.2 with 60% more starts, which moved a mean of six sites by 0.1. Most hardly moved, and a few by 1 eV or more. Those starts moved HSE06's vertical levels by 0.4 eV, and formation energies in both HSE06 and r²SCAN by 0.2, apart from two sites in Si₃N₄. Where we compared them, HSE06's gaps of such cells lay from about 1.5 eV under measured ones (SiO₂ and AlN) to about 1 over (Nb₂O₅), so whether a level near an edge is in a real film's gap isn't settled.", "check_against_measurements": "In HSE06, eleven vertical levels in amorphous oxides were 0.9 eV from measured absorption, photoemission and detrapping energies (root mean square), which misses our bar of 0.6, though an absorption also has the attraction that these leave out. The error in a change was 1.2 eV, against 2.1 for predicting none. HSE06's thermodynamic levels in two silicate glasses failed against redox potentials in melts: under 80% of pairs were in order, and changes were worse than predicting none. A melt compensates each charge and these cells don't, and the errors follow the defect's charge, by about 1 eV for each unit.", "definitions": "A level is the Fermi level at which two relaxed charges are equal in energy, whatever barrier lies between them. A vertical level keeps the atoms of its first charge, and has no attraction between electron and hole. Each method's edges are its own highest filled and lowest empty levels of the same cell with nothing added. They can be tail states, and they and the film's own traps can lie on the miscoordinated atoms that a fast quench leaves. U is the level at which a charge gains an electron less that at which it loses one. It is given only at sites where every carrier is on or beside the defect, and the spin on the V changes in both steps with no bond between anions made or broken, so its mean needn't be the difference of the mean levels. A carrier counts as spread if under about half of it lies in a sphere of 15 atoms' volume. So small a cell can't hold a shallow, hydrogen-like state. A state with no unpaired electron is spin-restricted. Each method has its own state of each charge, which is the lowest that it found, except that one with a spread carrier has to be 0.7 eV lower to count, and one with a carrier trapped elsewhere 0.5 eV. Charges that weren't tried can be lower, as the film itself can trap further carriers. A bond is any contact within 0.45 Å of the covalent radii's sum that no third atom bridges at over 80°. Formation energies have the Fermi level at the method's own valence edge, and exchange atoms with bcc V and double hcp La. They leave out what the glass itself gained, where undoing the defect shows a gain. If the V held all the change, its formal valence would be the charge plus 3.", "charges_tried": ["+2", "+1", "0", "−1"], "sites": 6, "levels": [{"charges": "+2/+1", "above_valence_edge_in_hse06_ev": {"mean": 2.51, "standard_deviation": 0.1, "sites": 6}, "below_conduction_edge_in_hse06_ev": {"mean": 2.25, "standard_deviation": 0.2, "sites": 6}, "above_valence_edge_by_site_in_hse06_ev": [2.39, 2.38, 2.56, 2.56, 2.58, 2.58], "above_valence_edge_in_r2scan_ev": {"mean": 2.1, "standard_deviation": 0.12, "sites": 6}}, {"charges": "+1/0", "above_valence_edge_in_hse06_ev": {"mean": 3.22, "standard_deviation": 0.17, "sites": 6}, "below_conduction_edge_in_hse06_ev": {"mean": 1.53, "standard_deviation": 0.26, "sites": 6}, "above_valence_edge_by_site_in_hse06_ev": [3.1, 3.03, 3.15, 3.31, 3.23, 3.52], "above_valence_edge_in_r2scan_ev": {"mean": 2.71, "standard_deviation": 0.17, "sites": 6}}, {"charges": "0/−1", "above_valence_edge_in_hse06_ev": {"mean": 4.05, "standard_deviation": 0.3, "sites": 6}, "below_conduction_edge_in_hse06_ev": {"mean": 0.71, "standard_deviation": 0.31, "sites": 6}, "above_valence_edge_by_site_in_hse06_ev": [4.23, 3.87, 3.82, 3.89, 4.59, 3.88], "above_valence_edge_in_r2scan_ev": {"mean": 3.27, "standard_deviation": 0.12, "sites": 6}}], "vertical_levels": [{"from_charge": "+2", "to_charge": "+1", "above_valence_edge_in_hse06_ev": {"mean": 3.85, "standard_deviation": 0.13, "sites": 6}, "below_conduction_edge_in_hse06_ev": {"mean": 0.91, "standard_deviation": 0.19, "sites": 6}, "above_valence_edge_by_site_in_hse06_ev": [3.76, 3.75, 3.95, 3.97, 3.99, 3.71]}, {"from_charge": "+1", "to_charge": "+2", "above_valence_edge_in_hse06_ev": {"mean": 1.17, "standard_deviation": 0.17, "sites": 6}, "below_conduction_edge_in_hse06_ev": {"mean": 3.59, "standard_deviation": 0.26, "sites": 6}, "above_valence_edge_by_site_in_hse06_ev": [1.1, 0.94, 1.12, 1.19, 1.18, 1.46]}, {"from_charge": "+1", "to_charge": "0", "above_valence_edge_in_hse06_ev": {"mean": 4.48, "standard_deviation": 0.11, "sites": 5}, "below_conduction_edge_in_hse06_ev": {"mean": 0.3, "standard_deviation": 0.18, "sites": 5}, "above_valence_edge_by_site_in_hse06_ev": [4.45, 4.32, 4.48, 4.59, 4.58, null], "notes_on_hse06": ["At 1 of the 6 sites there is no value, as a carrier lay away from the defect, the orbital nearest the gap wasn't the defect's, the changed state wasn't found on it, or a calculation failed. The mean leaves such sites out."]}, {"from_charge": "0", "to_charge": "+1", "above_valence_edge_in_hse06_ev": {"mean": 1.81, "standard_deviation": 0.12, "sites": 6}, "below_conduction_edge_in_hse06_ev": {"mean": 2.95, "standard_deviation": 0.2, "sites": 6}, "above_valence_edge_by_site_in_hse06_ev": [1.71, 1.69, 1.76, 1.95, 1.8, 1.95]}, {"from_charge": "−1", "to_charge": "0", "above_valence_edge_in_hse06_ev": {"mean": 2.36, "standard_deviation": 0.26, "sites": 6}, "below_conduction_edge_in_hse06_ev": {"mean": 2.39, "standard_deviation": 0.17, "sites": 6}, "above_valence_edge_by_site_in_hse06_ev": [2.79, 2.53, 2.24, 2.32, 2.07, 2.24]}], "u_by_charge_in_hse06_ev": {"+1": {"mean": 0.72, "standard_deviation": 0.12, "sites": 6}, "0": {"mean": 0.82, "standard_deviation": 0.37, "sites": 6}}, "states_in_hse06": [{"charge": "+2", "sites_where_it_is_the_lowest_of_the_charges_tried_somewhere_in_the_gap": 6, "sites_by_unpaired_electrons": {"0": 6}, "bonds_of_the_added_V": {"O": {"mean_number": 4.2, "mean_length_angstrom": 1.73}}, "formation_energy_in_r2scan_ev": {"mean": -2.19, "standard_deviation": 0.37, "sites": 6}}, {"charge": "+1", "sites_by_where_its_carriers_lie": {"on or beside the defect": 6}, "sites_where_it_is_the_lowest_of_the_charges_tried_somewhere_in_the_gap": 6, "sites_by_unpaired_electrons": {"1": 6}, "sites_by_element_with_most_spin": {"V": 6}, "spin_on_the_added_V_where_the_state_has_unpaired_electrons": {"mean": 0.92, "standard_deviation": 0.02, "sites": 6}, "bonds_of_the_added_V": {"O": {"mean_number": 4.2, "mean_length_angstrom": 1.82}}, "formation_energy_in_r2scan_ev": {"mean": -0.09, "standard_deviation": 0.37, "sites": 6}}, {"charge": "0", "sites_by_where_its_carriers_lie": {"on or beside the defect": 6}, "sites_where_it_is_the_lowest_of_the_charges_tried_somewhere_in_the_gap": 6, "sites_by_unpaired_electrons": {"2": 6}, "sites_by_element_with_most_spin": {"V": 6}, "spin_on_the_added_V_where_the_state_has_unpaired_electrons": {"mean": 1.81, "standard_deviation": 0.02, "sites": 6}, "bonds_of_the_added_V": {"O": {"mean_number": 4.2, "mean_length_angstrom": 1.94}}, "formation_energy_in_r2scan_ev": {"mean": 2.62, "standard_deviation": 0.4, "sites": 6}}, {"charge": "−1", "sites_by_where_its_carriers_lie": {"on or beside the defect": 6}, "sites_where_it_is_the_lowest_of_the_charges_tried_somewhere_in_the_gap": 6, "sites_by_unpaired_electrons": {"3": 6}, "sites_by_element_with_most_spin": {"V": 6}, "spin_on_the_added_V_where_the_state_has_unpaired_electrons": {"mean": 2.6, "standard_deviation": 0.06, "sites": 6}, "bonds_of_the_added_V": {"O": {"mean_number": 4.5, "mean_length_angstrom": 2.12}, "La": {"mean_number": 0.2, "mean_length_angstrom": 4.03}}, "formation_energy_in_r2scan_ev": {"mean": 5.88, "standard_deviation": 0.35, "sites": 6}}], "film": {"cells": 6, "atoms_in_a_cell": {"La": 42, "O": 63}, "atoms_of_all_its_cells_by_number_of_bonds_in_r2scan": {"La": {"5": 21, "6": 139, "7": 86, "8": 6}, "O": {"3": 15, "4": 277, "5": 82, "6": 4}}, "density_in_r2scan_rvv10_g_per_cm3": 6.2, "static_dielectric_constant_in_r2scan": 27.33, "electronic_dielectric_constant_in_r2scan": 4.31, "gap_in_hse06_ev": 4.76, "gap_in_r2scan_ev": 3.74, "cells_found_to_trap_one_hole_stably_with_nothing_added_in_hse06": "6 of 6", "level_of_that_hole_above_valence_edge_in_hse06_ev": {"mean": 0.87, "standard_deviation": 0.08, "sites": 6}, "cells_found_to_trap_one_electron_stably_with_nothing_added_in_hse06": "6 of 6", "level_of_that_electron_above_valence_edge_in_hse06_ev": {"mean": 4.09, "standard_deviation": 0.18, "sites": 6}}, "run_times": ["a batch of r²SCAN relaxations in our DFT code, 178 runs (105 atoms): 15 to 810 s each on 16 vCPUs (AMD EPYC, Intel Xeon).", "a batch of HSE06 relaxations in our DFT code, 50 runs (105 atoms): 48 to 993 s each on 16 vCPUs (AMD EPYC).", "a batch of HSE06 single points in our DFT code, 6 runs (105 atoms): 564 to 787 s each on 16 vCPUs (AMD EPYC)."]}